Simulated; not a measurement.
{"formula": "SrSe", "space_group": "Fm-3m", "property": "spin–orbit splittings at the band edges", "method": {"name": "r²SCAN with spin–orbit coupling", "program": "dft", "known_error": "In our tests on 11 semiconductors with no atom heavier than tellurium, r²SCAN's split-off energies were typically 5% under the measured ones (in Carrier and Wei, arXiv:cond-mat/0403409), while its gaps are usually too narrow, and its spin splittings have had only one test against measurement (Sakano et al., arXiv:1205.3005)."}, "notes": ["The bands, and so the gap, were made self-consistent with spin–orbit coupling, with no atom moved.", "The crystal has an inversion, which with time reversal keeps every level twofold, so no band's spins are split.", "The remaining notes are on the crystal's structure and ground state.", "The gap in r²SCAN+rVV10 is typically 20 to 30% too narrow, by our tests."], "values": {"r²SCAN_gap_without_the_coupling_eV": 2.64, "r²SCAN_gap_with_the_coupling_eV": 2.51, "valence_top_at": "Γ", "conduction_bottom_at": "X", "valence_split_off_energy_eV": 0.4, "valence_spin_splitting_meV": 0, "valence_spin_splitting_coefficient_α_eV_Å": 0, "conduction_spin_splitting_meV": 0, "conduction_spin_splitting_coefficient_α_eV_Å": 0}, "measured": ["The measured band gap is 3.81 eV, an indirect gap, at an unstated temperature, from optical properties, on a single crystal, taken here to be of the form with space group Fm-3m (quoted by Haireche et al., Sigma Journal of Engineering and Natural Sciences, 2023).", "A measured gap includes the effects of vibrations and of spin–orbit coupling, which usually narrow it, and an optical one is lower again by the exciton's binding. Where the gap is indirect, a value that isn't said to be direct or indirect may be the lowest direct gap.", "Measured: band gap 3.81 eV (NaCl structure, 2 K, indirect, X-Gamma).", "Measured: band gap 3.81 eV (NaCl type, single crystal, 2 K, indirect, X conduction band to Gamma valence band).", "Measured: optical gap 3.73 eV (NaCl type, 300 K, absorption edge)."], "structure": {"cell": {"a": 6.242}, "sites": [["Sr", "4a", 0, 0, 0], ["Se", "4b", 0.5, 0.5, 0.5]], "relaxed_in": "r²SCAN+rVV10", "starting_structure": "a measured one from the Crystallography Open Database"}, "ground_state": {"method": "r²SCAN+rVV10", "program": "dft", "energy_above_hull_meV_per_atom": 0, "magnetic_order": "none"}, "notes_on_the_results": {"notes": ["Without the coupling, the valence edge at Γ is a threefold level. With it, the edge there is fourfold, counting spins, and a twofold level lies 399 meV lower, which is the split-off energy.", "Without the coupling, the conduction edge isn't a threefold level that lies clear of the other bands, so it gets no split-off energy."]}, "run_times": {"this_property": ["r²SCAN single point, 2 runs (2 atoms): 2 s (5×5×5 k-mesh) and 2 s (9×9×9 k-mesh) on 4 vCPUs (Intel Xeon).", "r²SCAN single point with band energies, 2 runs (2 atoms, 5×5×5 k-mesh): 1 s (bands at 46 k-points) and 1 s (bands at 6 k-points) on 4 vCPUs.", "r²SCAN+SOC single point with band energies (2 atoms, 5×5×5 k-mesh, with a search for the band edges): 6 s on 4 vCPUs (AMD EPYC).", "Together these used 48 vCPU-seconds."]}}